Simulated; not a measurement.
{"formula": "CaCu2P2", "space_group": "P4/nmm", "property": "Bader charges", "method": {"name": "r²SCAN, with Bader's analysis of the density", "program": "our DFT code", "known_error": "In our tests on over 100 crystals, our DFT code's and VASP's mean charges of an element differed by 0.01 e in the median, and by about 0.3 e at most, in perchlorates, where our DFT code's match a calculation with all the electrons."}, "notes": ["Sites are numbered by element in the order of the structure's list, and are given only where an element's atoms differ by 0.05 e or more.", "A Bader charge is not an oxidation state: in a salt it's usually smaller, and in an alloy it also counts how the atoms share the space.", "Our own script averages the atoms' charges, and gives any maximum of the density on a bond between two like atoms of a non-metal or metalloid to those atoms.", "Electrons between the atoms, as in an electride, count as an atom's unless the density has a maximum there."], "structure": {"origin_choice": 2, "cell": {"a": 4.012, "c": 9.761}, "sites": [["Ca", "2c", 0.25, 0.25, 0.246], ["Cu", "2a", 0.75, 0.25, 0], ["Cu", "2c", 0.25, 0.25, 0.6289], ["P", "2b", 0.75, 0.25, 0.5], ["P", "2c", 0.25, 0.25, 0.8644]], "relaxed_in": "r²SCAN", "starting_structure": "a calculated one from the Alexandria database"}, "values": {"mean_charges_e": {"Ca": 1.43, "Cu": 0.13, "P": -0.85}, "charges_of_unlike_sites_e": {"Cu1": 0.18, "Cu2": 0.08, "P1": -0.58, "P2": -1.11}, "mean_basin_volumes_Å3": {"Ca": 12.8, "Cu": 12.9, "P": 19.9}}, "ground_state": {"method": "r²SCAN", "program": "our DFT code", "energy_above_hull_meV_per_atom": 44, "magnetic_order": "none"}, "notes_on_the_results": {"notes": ["The remaining notes are on the crystal's structure and ground state.", "Another structure of this formula, one from the Materials Project in space group I4/mmm, lies 24 meV per atom below the crystal."]}, "run_times": {"this_property": ["Our DFT code, r²SCAN single point with Bader charges (10 atoms, 576 k-points): 29 s on 4 vCPUs (Intel Xeon)."]}}